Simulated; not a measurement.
{"formula": "Cs2Mg2SbAs", "space_group": "P4mm", "property": "spin–orbit splittings at the band edges", "method": {"name": "r²SCAN with spin–orbit coupling", "program": "dft", "known_error": "In our tests on 11 semiconductors with no atom heavier than tellurium, r²SCAN's split-off energies were typically 5% under the measured ones (in Carrier and Wei, arXiv:cond-mat/0403409), while its gaps are usually too narrow, and its spin splittings have had only one test against measurement (Sakano et al., arXiv:1205.3005)."}, "notes": ["The bands, and so the gap, were made self-consistent with spin–orbit coupling, with no atom moved.", "The remaining notes are on the crystal's structure and ground state.", "The gap in r²SCAN+rVV10 is typically 20 to 30% too narrow, by our tests.", "With spin–orbit coupling a gap in r²SCAN+rVV10 is usually too narrow, so it needn't be nearer the real one than the gap without."], "structure": {"cell": {"a": 4.759, "c": 8.705}, "sites": [["Cs", "1a", 0, 0, 0], ["Cs", "1b", 0.5, 0.5, 0.2771], ["Mg", "2c", 0.5, 0, 0.6542], ["Sb", "1a", 0, 0, 0.4672], ["As", "1b", 0.5, 0.5, 0.8163]], "relaxed_in": "r²SCAN+rVV10", "starting_structure": "a calculated one from the Open Quantum Materials Database"}, "values": {"r²SCAN_gap_without_the_coupling_eV": 1.3, "r²SCAN_gap_with_the_coupling_eV": 1.14, "valence_top_at": "Z", "conduction_bottom_at": "Γ", "valence_spin_splitting_meV": 0, "valence_spin_splitting_coefficient_α_eV_Å": "under 0.05", "conduction_spin_splitting_meV": 0, "conduction_spin_splitting_coefficient_α_eV_Å": "under 0.05"}, "ground_state": {"method": "r²SCAN+rVV10", "program": "dft", "energy_above_hull_meV_per_atom": 15, "magnetic_order": "none"}, "notes_on_the_results": {"notes": ["Without the coupling, neither edge is a threefold level that lies clear of the other bands, so no split-off energy is given.", "Spins at the valence edge: the band's two branches lie within 1 meV of each other. Near Z they have no splitting that is linear in k, or one with a coefficient under 0.05 eV Å.", "Spins at the conduction edge: the band's two branches lie within 1 meV of each other. Near Γ they have no splitting that is linear in k, or one with a coefficient under 0.05 eV Å. The fit gives about 0.005, which is too small to be resolved here."]}, "run_times": {"this_property": ["r²SCAN single point, 2 runs (6 atoms): 7 s (75 k-points) and 13 s (192 k-points) on 4 vCPUs (Intel Xeon).", "r²SCAN single point with band energies, 2 runs (6 atoms, 75 k-points): 5 s (bands at 12 k-points) and 15 s (bands at 59 k-points) on 4 vCPUs (Intel Xeon).", "r²SCAN+SOC single point with band energies (6 atoms, 75 k-points, with a search for the band edges over many further k-points): 26 s on 16 vCPUs (Intel Xeon).", "Together these used 9.6 vCPU-minutes."]}}